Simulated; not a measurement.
{"series": "Pt on Ge's site in different crystals", "what_changes": "the host, in order of its band gap", "about": "These values are gathered from the members' own records, and the series may have further members that aren't given here. A pair of members is compared in the methods that have both. The methods disagree on it if two put it in opposite orders, each by more than any stated margin, and it's otherwise too close to tell if one is within that margin. Signs are counted likewise. A percentage is null where the mean size is within the margin. Agreement between methods doesn't show that they're right.", "quantities": [{"quantity": "the donor level, at which it stops being positive, in eV below the conduction-band bottom", "methods_and_checks": ["Each member is one guest atom in a supercell at one k-point, corrected for the cell's size, and usually by a larger cell in r²SCAN, which in narrow gaps has four. With VASP its structures were searched for in PBEsol and relaxed in r²SCAN, with rVV10 where that is named. The hybrids HSE06 and DD-RSH-CAM, in our DFT code, start mainly from those and from each other's, and r²SCAN's levels are set against HSE06's band edges, so the three aren't independent. Spin–orbit coupling is left out. Where an element has several sites, members may be on different ones. A value that isn't settled is left out, and the members' own records have further doubts. On 104 measured levels r²SCAN was 14% of the gap off on average, which passed our mark. It missed on 3d metals on a site and in Ge. On 105 measured levels HSE06 was 13% of the gap off on average, which passed our mark. It missed on 3d metals on a site, on interstitials and in Ge. On 98 measured levels DD-RSH-CAM was 16% of the gap off on average, which passed our mark. It missed on 3d metals on a site, on interstitials, in Ge, on single acceptors, on interstitial hydrogen and on 3d metals. The tests of the method as it's run here weren't blind: the calculation, and our rules for which values count, were refined after results on those cases had been seen, though nothing was fitted to them. In earlier blind tests against measurement, all three passed our mark on hydrogen and missed it on single donors, and r²SCAN passed it on 3d metals and missed it on single acceptors. A level in the gap is never negative, so the tally of signs says nothing here."], "members": [{"member": "Ge (Fd-3m)", "note": "None is counted, though there may be one, in each method."}, {"member": "GeSi3 (P-4m2)", "r²SCAN": 0.67, "HSE06": 0.78, "DD-RSH-CAM": 0.72}, {"member": "GeSi (F-43m)", "r²SCAN": 0.88, "HSE06": 0.98, "DD-RSH-CAM": 0.89}, {"member": "GeSe (Pnma)", "note": "None is counted, though there may be one, in each method. It was also given starting structures that our other runs suggested, which other members may have lacked."}, {"member": "Ge4Se3S (P-1)", "r²SCAN+rVV10": 1.26, "HSE06": 1.36, "DD-RSH-CAM": 1.31}, {"member": "Ge4SeS3 (P-1)", "r²SCAN+rVV10": 1.46, "HSE06": 1.58, "DD-RSH-CAM": 1.52}, {"member": "GeSe2 (I-42d)", "r²SCAN+rVV10": 2.01, "HSE06": 2.27, "DD-RSH-CAM": 2.54}, {"member": "GeO2 (P4_2/mnm)", "note": "It has no larger supercell.", "r²SCAN": 2.78, "HSE06": 3.28, "DD-RSH-CAM": 4.13}, {"member": "GeO2 (P3_121)", "note": "It is (+2/0) in DD-RSH-CAM. HSE06 isn't given the part of the larger supercell's change that it has already gained.", "r²SCAN": 3.43, "HSE06": 3.73, "DD-RSH-CAM": 5.0}], "agreement": {"margin": 0.05, "all methods": {"on_each_member's_sign": {"agree": 7, "disagree": 0}, "on_each_pair's_order": {"agree": 21, "disagree": 0}}, "DD-RSH-CAM against HSE06": {"on_each_member's_sign": {"agree": 7, "disagree": 0}, "on_each_pair's_order": {"agree": 21, "disagree": 0}, "mean_difference": 0.304, "mean_absolute_difference_as_percent_of_the_mean_size": 19.0, "mean_absolute_difference_in_changes_between_members_as_percent_of_their_mean_size": 43.4}, "r²SCAN against HSE06": {"on_each_member's_sign": {"agree": 4, "disagree": 0}, "on_each_pair's_order": {"agree": 6, "disagree": 0}, "mean_difference": -0.252, "mean_absolute_difference_as_percent_of_the_mean_size": 11.5, "mean_absolute_difference_in_changes_between_members_as_percent_of_their_mean_size": 12.5}, "r²SCAN+rVV10 against HSE06": {"on_each_member's_sign": {"agree": 3, "disagree": 0}, "on_each_pair's_order": {"agree": 3, "disagree": 0}, "mean_difference": -0.16, "mean_absolute_difference_as_percent_of_the_mean_size": 9.2, "mean_absolute_difference_in_changes_between_members_as_percent_of_their_mean_size": 17.6}}}, {"quantity": "the acceptor level, at which it turns negative, in eV above the valence-band top", "methods_and_checks": ["Each member is one guest atom in a supercell at one k-point, corrected for the cell's size, and usually by a larger cell in r²SCAN, which in narrow gaps has four. With VASP its structures were searched for in PBEsol and relaxed in r²SCAN, with rVV10 where that is named. The hybrids HSE06 and DD-RSH-CAM, in our DFT code, start mainly from those and from each other's, and r²SCAN's levels are set against HSE06's band edges, so the three aren't independent. Spin–orbit coupling is left out. Where an element has several sites, members may be on different ones. A value that isn't settled is left out, and the members' own records have further doubts. On 104 measured levels r²SCAN was 14% of the gap off on average, which passed our mark. It missed on 3d metals on a site and in Ge. On 105 measured levels HSE06 was 13% of the gap off on average, which passed our mark. It missed on 3d metals on a site, on interstitials and in Ge. On 98 measured levels DD-RSH-CAM was 16% of the gap off on average, which passed our mark. It missed on 3d metals on a site, on interstitials, in Ge, on single acceptors, on interstitial hydrogen and on 3d metals. The tests of the method as it's run here weren't blind: the calculation, and our rules for which values count, were refined after results on those cases had been seen, though nothing was fitted to them. In earlier blind tests against measurement, all three passed our mark on hydrogen and missed it on single donors, and r²SCAN passed it on 3d metals and missed it on single acceptors. A level in the gap is never negative, so the tally of signs says nothing here."], "members": [{"member": "Ge (Fd-3m)", "r²SCAN": 0.48, "HSE06": 0.5, "DD-RSH-CAM": 0.48}, {"member": "GeSi3 (P-4m2)", "r²SCAN": 0.88, "HSE06": 0.84, "DD-RSH-CAM": 0.85}, {"member": "GeSi (F-43m)", "r²SCAN": 0.69, "HSE06": 0.65, "DD-RSH-CAM": 0.66}, {"member": "GeSe (Pnma)", "note": "It is (0/−2) in r²SCAN+rVV10 and HSE06. It was also given starting structures that our other runs suggested, which other members may have lacked.", "r²SCAN+rVV10": 0.77, "HSE06": 0.87, "DD-RSH-CAM": 0.85}, {"member": "Ge4Se3S (P-1)", "note": "It is (0/−2) in r²SCAN+rVV10 and HSE06.", "r²SCAN+rVV10": 0.69, "HSE06": 0.8, "DD-RSH-CAM": 0.77}, {"member": "Ge4SeS3 (P-1)", "note": "It is (0/−2) in each method.", "r²SCAN+rVV10": 0.74, "HSE06": 0.85, "DD-RSH-CAM": 0.86}, {"member": "GeSe2 (I-42d)", "r²SCAN+rVV10": 1.05, "HSE06": 0.99, "DD-RSH-CAM": 1.13}, {"member": "GeO2 (P4_2/mnm)", "note": "None was found in each method. It has no larger supercell."}, {"member": "GeO2 (P3_121)", "note": "HSE06 isn't given the part of the larger supercell's change that it has already gained.", "r²SCAN": 3.66, "HSE06": 3.44, "DD-RSH-CAM": 4.87}], "agreement": {"margin": 0.05, "all methods": {"on_each_member's_sign": {"agree": 8, "disagree": 0}, "on_each_pair's_order": {"agree": 23, "disagree": 0, "too_close_to_tell": 5}}, "DD-RSH-CAM against HSE06": {"on_each_member's_sign": {"agree": 8, "disagree": 0}, "on_each_pair's_order": {"agree": 23, "disagree": 0, "too_close_to_tell": 5}, "mean_difference": 0.191, "mean_absolute_difference_as_percent_of_the_mean_size": 18.7, "mean_absolute_difference_in_changes_between_members_as_percent_of_their_mean_size": 49.4}, "r²SCAN against HSE06": {"on_each_member's_sign": {"agree": 4, "disagree": 0}, "on_each_pair's_order": {"agree": 6, "disagree": 0}, "mean_difference": 0.07, "mean_absolute_difference_as_percent_of_the_mean_size": 5.9, "mean_absolute_difference_in_changes_between_members_as_percent_of_their_mean_size": 8.0}, "r²SCAN+rVV10 against HSE06": {"on_each_member's_sign": {"agree": 4, "disagree": 0}, "on_each_pair's_order": {"agree": 4, "disagree": 0, "too_close_to_tell": 2}, "mean_difference": -0.065, "mean_absolute_difference_as_percent_of_the_mean_size": 10.8, "mean_absolute_difference_in_changes_between_members_as_percent_of_their_mean_size": 88.1}}}, {"quantity": "formation energy from the elements at 0 K, with the Fermi level in mid-gap, in eV", "methods_and_checks": ["The guest comes from its element at 0 K, and any atom that it replaces returns to its own, so no compound limits their chemical potentials. The Fermi level is in the middle of HSE06's gap, and each method has its own lowest charge there. The elements have r²SCAN's structures and magnetic orders in each method, but for weak moments and moves worth under 0.05 eV, and any change that r²SCAN found in a larger supercell is added in each. Unless it's noted otherwise, the r²SCAN and rev-vdW-DF2 values are VASP's, shifted by our DFT code's difference from it on single points in r²SCAN. The HSE06 value comes from the same code and supercells as its levels, with no dispersion forces. The rev-vdW-DF2 value comes from single points in VASP on r²SCAN's structures and spins, at each charge within 0.5 eV of the lowest in r²SCAN. HSE06's and rev-vdW-DF2's formation energies haven't been checked against measurements."], "members": [{"member": "Ge (Fd-3m)", "note": "HSE06's value rests on elemental Pt, and a hybrid is poorly suited to a metal with partly filled d bands.", "r²SCAN": 0.35, "HSE06": 0.41, "rev-vdW-DF2": 0.22}, {"member": "GeSi3 (P-4m2)", "note": "HSE06's value rests on elemental Pt, and a hybrid is poorly suited to a metal with partly filled d bands.", "r²SCAN": 0.17, "HSE06": 0.21, "rev-vdW-DF2": 0.09}, {"member": "GeSi (F-43m)", "note": "HSE06's value rests on elemental Pt, and a hybrid is poorly suited to a metal with partly filled d bands.", "r²SCAN": 0.12, "HSE06": 0.23, "rev-vdW-DF2": 0.05}, {"member": "GeSe (Pnma)", "note": "HSE06's value rests on elemental Pt, and a hybrid is poorly suited to a metal with partly filled d bands. It was also given starting structures that our other runs suggested, which other members may have lacked.", "r²SCAN+rVV10": 0.83, "HSE06": 0.45, "rev-vdW-DF2": 1.11}, {"member": "Ge4Se3S (P-1)", "note": "The charge in mid-gap is −2 in r²SCAN+rVV10, 0 in HSE06, −2 in rev-vdW-DF2. HSE06's value rests on elemental Pt, and a hybrid is poorly suited to a metal with partly filled d bands.", "r²SCAN+rVV10": 0.76, "HSE06": 0.45, "rev-vdW-DF2": 1.02}, {"member": "Ge4SeS3 (P-1)", "note": "The charge in mid-gap is −2 in r²SCAN+rVV10, 0 in HSE06, −2 in rev-vdW-DF2. HSE06's value rests on elemental Pt, and a hybrid is poorly suited to a metal with partly filled d bands.", "r²SCAN+rVV10": 0.67, "HSE06": 0.41, "rev-vdW-DF2": 0.9}, {"member": "GeSe2 (I-42d)", "note": "The charge in mid-gap is −1 in r²SCAN+rVV10, −1 in HSE06, 0 in rev-vdW-DF2. HSE06's value rests on elemental Pt, and a hybrid is poorly suited to a metal with partly filled d bands.", "r²SCAN+rVV10": 1.73, "HSE06": 1.59, "rev-vdW-DF2": 1.59}, {"member": "GeO2 (P4_2/mnm)", "note": "HSE06's value rests on elemental Pt, and a hybrid is poorly suited to a metal with partly filled d bands. The shift of VASP's values is 0.22 eV downwards. It has no larger supercell.", "r²SCAN": 3.81, "HSE06": 3.65, "rev-vdW-DF2": 3.84}, {"member": "GeO2 (P3_121)", "note": "HSE06's value rests on elemental Pt, and a hybrid is poorly suited to a metal with partly filled d bands. HSE06 isn't given the part of the larger supercell's change that it has already gained.", "r²SCAN": 6.89, "HSE06": 7.24, "rev-vdW-DF2": 6.51}], "agreement": {"margin": 0.1, "all methods": {"on_each_member's_sign": {"agree": 7, "disagree": 0, "too_close_to_tell": 2}, "on_each_pair's_order": {"agree": 29, "disagree": 0, "too_close_to_tell": 7}}, "rev-vdW-DF2 against HSE06": {"on_each_member's_sign": {"agree": 7, "disagree": 0, "too_close_to_tell": 2}, "on_each_pair's_order": {"agree": 29, "disagree": 0, "too_close_to_tell": 7}, "mean_difference": 0.0767, "mean_absolute_difference_as_percent_of_the_mean_size": 21.4, "mean_absolute_difference_in_changes_between_members_as_percent_of_their_mean_size": 23.3}, "r²SCAN against HSE06": {"on_each_member's_sign": {"agree": 5, "disagree": 0}, "on_each_pair's_order": {"agree": 9, "disagree": 0, "too_close_to_tell": 1}, "mean_difference": -0.08, "mean_absolute_difference_as_percent_of_the_mean_size": 6.1, "mean_absolute_difference_in_changes_between_members_as_percent_of_their_mean_size": 6.2}, "r²SCAN+rVV10 against HSE06": {"on_each_member's_sign": {"agree": 4, "disagree": 0}, "on_each_pair's_order": {"agree": 3, "disagree": 0, "too_close_to_tell": 3}, "mean_difference": 0.272, "mean_absolute_difference_as_percent_of_the_mean_size": 37.6, "mean_absolute_difference_in_changes_between_members_as_percent_of_their_mean_size": 21.8}}}]}